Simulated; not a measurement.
{"series": "The ions of RuOₙF2, in the gas", "what_changes": "the number of O ligands, n", "about": "These values are gathered from the members' own records, and the series may have further members that aren't given here. A pair of members is compared in the methods that have both. The methods disagree on it if two put it in opposite orders, each by more than any stated margin, and it's otherwise too close to tell if one is within that margin. Signs are counted likewise. A percentage is null where the mean size is within the margin. Agreement between methods doesn't show that they're right.", "quantities": [{"quantity": "the vertical ionisation energy, in eV", "methods_and_checks": ["Single points in PySCF, in a triple-zeta basis with diffuse functions (quadruple zeta for CCSD(T)), on ωB97X-D3(BJ) structures, with a shared spin–orbit shift and, unless the value is vertical, zero-point energy. A member may never have been made. The check that follows covers only the members that are marked as within it. On 24 measured vertical ionisation energies of transition metals' compounds (d⁰ and d¹⁰ halides and oxides, metallocenes and two carbonyls), ωB97M-V is off by a mean of 0.22 eV (2.3%), which passes the limit of 5% that was set beforehand, as do its trends."], "members": [{"member": "RuF2", "ωB97M-V": 10.5, "PBE0-D3(BJ)": 10.53, "r²SCAN-D4": 10.35, "B2GP-PLYP-D3(BJ)": 10.59, "CCSD(T)": 10.67}, {"member": "RuOF2", "note": "In the reference determinant of B2GP-PLYP-D3(BJ), RuOF2⁺ at the neutral's structure is a mixture of spins (⟨S²⟩ is 1.04, against 0.75 for a pure doublet), which makes B2GP-PLYP-D3(BJ) less sure.", "ωB97M-V": 10.87, "PBE0-D3(BJ)": 10.66, "r²SCAN-D4": 10.31, "B2GP-PLYP-D3(BJ)": 11.14, "CCSD(T)": 10.75}, {"member": "RuO2F2", "note": "ωB97M-V is 0.41 eV from CCSD(T) for this value, so the main value is unsure. In the reference determinant of B2GP-PLYP-D3(BJ), RuO2F2⁺ at the neutral's structure is a mixture of spins (⟨S²⟩ is 1.31, against 0.75 for a pure doublet), which makes B2GP-PLYP-D3(BJ) less sure.", "ωB97M-V": 11.47, "PBE0-D3(BJ)": 11.18, "r²SCAN-D4": 10.66, "B2GP-PLYP-D3(BJ)": 11.98, "CCSD(T)": 11.06}, {"member": "RuO3F2", "note": "In ωB97M-V, RuO3F2⁺ at the neutral's structure is a mixture of spins (⟨S²⟩ is 1.35, against 0.75 for a pure doublet), and no energy is corrected for that. In ωB97M-V, RuO3F2 is a mixture of spins (⟨S²⟩ is 0.54, against 0.00 for a pure singlet), and no energy is corrected for that.", "ωB97M-V": 13.07, "PBE0-D3(BJ)": 12.86, "r²SCAN-D4": 12.77, "B2GP-PLYP-D3(BJ)": 13.6, "CCSD(T)": 13.33}], "agreement": {"margin": 0.05, "all methods": {"on_each_member's_sign": {"agree": 4, "disagree": 0}, "on_each_pair's_order": {"agree": 5, "disagree": 0, "too_close_to_tell": 1}}, "PBE0-D3(BJ) against ωB97M-V": {"on_each_member's_sign": {"agree": 4, "disagree": 0}, "on_each_pair's_order": {"agree": 6, "disagree": 0}, "mean_difference": -0.17, "mean_absolute_difference_as_percent_of_the_mean_size": 1.6, "mean_absolute_difference_in_changes_between_members_as_percent_of_their_mean_size": 11.6}, "r²SCAN-D4 against ωB97M-V": {"on_each_member's_sign": {"agree": 4, "disagree": 0}, "on_each_pair's_order": {"agree": 5, "disagree": 0, "too_close_to_tell": 1}, "mean_difference": -0.455, "mean_absolute_difference_as_percent_of_the_mean_size": 4.0, "mean_absolute_difference_in_changes_between_members_as_percent_of_their_mean_size": 27.0}, "B2GP-PLYP-D3(BJ) against ωB97M-V": {"on_each_member's_sign": {"agree": 4, "disagree": 0}, "on_each_pair's_order": {"agree": 6, "disagree": 0}, "mean_difference": 0.35, "mean_absolute_difference_as_percent_of_the_mean_size": 3.0, "mean_absolute_difference_in_changes_between_members_as_percent_of_their_mean_size": 18.8}, "CCSD(T) against ωB97M-V": {"on_each_member's_sign": {"agree": 4, "disagree": 0}, "on_each_pair's_order": {"agree": 6, "disagree": 0}, "mean_difference": -0.025, "mean_absolute_difference_as_percent_of_the_mean_size": 2.1, "mean_absolute_difference_in_changes_between_members_as_percent_of_their_mean_size": 27.7}}}, {"quantity": "the adiabatic ionisation energy, in eV", "methods_and_checks": ["Single points in PySCF, in a triple-zeta basis with diffuse functions (quadruple zeta for CCSD(T)), on ωB97X-D3(BJ) structures, with a shared spin–orbit shift and, unless the value is vertical, zero-point energy. A member may never have been made. Each ion has the lowest form that any start reached. Other isomers weren't searched for, and may lie lower. The check that follows covers only the members that are marked as within it. On 23 measured adiabatic ionisation energies of transition metals' compounds (small oxides, carbonyls, Cp compounds and three monofluorides), ωB97M-V is off by a mean of 0.22 eV (2.9%), which passes the limit of 5% that was set beforehand, as do its trends."], "members": [{"member": "RuF2", "ωB97M-V": 10.29, "PBE0-D3(BJ)": 10.31, "r²SCAN-D4": 10.21, "B2GP-PLYP-D3(BJ)": 10.4, "CCSD(T)": 10.49}, {"member": "RuOF2", "note": "The methods disagree on the spin of RuOF2⁺: the doublet is lower in ωB97M-V, by up to 0.04 eV. The relaxed RuOF2⁺ is taken as the quartet in every method.", "ωB97M-V": 10.87, "PBE0-D3(BJ)": 10.5, "r²SCAN-D4": 10.18, "B2GP-PLYP-D3(BJ)": 10.85, "CCSD(T)": 10.79}, {"member": "RuO2F2", "note": "In the reference determinant of B2GP-PLYP-D3(BJ), RuO2F2⁺ is a mixture of spins (⟨S²⟩ is 1.02, against 0.75 for a pure doublet), which makes B2GP-PLYP-D3(BJ) less sure.", "ωB97M-V": 11.14, "PBE0-D3(BJ)": 10.86, "r²SCAN-D4": 10.48, "B2GP-PLYP-D3(BJ)": 11.14, "CCSD(T)": 10.89}, {"member": "RuO3F2", "note": "RuO3F2⁺ has 1 new O–O contact at a bonding distance (1.26 Å). So this value isn't comparable with an intact ion's. ωB97M-V is 0.83 eV from CCSD(T) for this value, so the main value is unsure. In ωB97M-V, RuO3F2 is a mixture of spins (⟨S²⟩ is 0.54, against 0.00 for a pure singlet), and no energy is corrected for that. Its own record has more doubts.", "ωB97M-V": 9.96, "PBE0-D3(BJ)": 10.23, "r²SCAN-D4": 10.94, "B2GP-PLYP-D3(BJ)": 10.17, "CCSD(T)": 10.79}], "agreement": {"margin": 0.05, "all methods": {"on_each_member's_sign": {"agree": 4, "disagree": 0}, "on_each_pair's_order": {"agree": 2, "disagree": 3, "too_close_to_tell": 1}}, "PBE0-D3(BJ) against ωB97M-V": {"on_each_member's_sign": {"agree": 4, "disagree": 0}, "on_each_pair's_order": {"agree": 6, "disagree": 0}, "mean_difference": -0.09, "mean_absolute_difference_as_percent_of_the_mean_size": 2.2, "mean_absolute_difference_in_changes_between_members_as_percent_of_their_mean_size": 53.9}, "r²SCAN-D4 against ωB97M-V": {"on_each_member's_sign": {"agree": 4, "disagree": 0}, "on_each_pair's_order": {"agree": 2, "disagree": 3, "too_close_to_tell": 1}, "mean_difference": -0.112, "mean_absolute_difference_as_percent_of_the_mean_size": 5.7, "mean_absolute_difference_in_changes_between_members_as_percent_of_their_mean_size": 135.7}, "B2GP-PLYP-D3(BJ) against ωB97M-V": {"on_each_member's_sign": {"agree": 4, "disagree": 0}, "on_each_pair's_order": {"agree": 6, "disagree": 0}, "mean_difference": 0.075, "mean_absolute_difference_as_percent_of_the_mean_size": 0.8, "mean_absolute_difference_in_changes_between_members_as_percent_of_their_mean_size": 19.4}, "CCSD(T) against ωB97M-V": {"on_each_member's_sign": {"agree": 4, "disagree": 0}, "on_each_pair's_order": {"agree": 4, "disagree": 1, "too_close_to_tell": 1}, "mean_difference": 0.175, "mean_absolute_difference_as_percent_of_the_mean_size": 3.2, "mean_absolute_difference_in_changes_between_members_as_percent_of_their_mean_size": 85.4}}}, {"quantity": "the adiabatic electron affinity, in eV", "methods_and_checks": ["Single points in PySCF, in a triple-zeta basis with diffuse functions (quadruple zeta for CCSD(T)), on ωB97X-D3(BJ) structures, with a shared spin–orbit shift and, unless the value is vertical, zero-point energy. A member may never have been made. Each ion has the lowest form that any start reached. Other isomers weren't searched for, and may lie lower. The check that follows covers only the members that are marked as within it. On 36 measured adiabatic electron affinities of transition metals' compounds (mostly oxides and carbonyls, with only two halides), ωB97M-V is off by a mean of 0.20 eV (9.8%), which passes the limit of 12% that was set beforehand, as do its trends."], "members": [{"member": "RuF2", "ωB97M-V": 2.02, "PBE0-D3(BJ)": 1.82, "r²SCAN-D4": 1.88, "B2GP-PLYP-D3(BJ)": 2.0, "CCSD(T)": 2.01}, {"member": "RuOF2", "note": "In the reference determinant of B2GP-PLYP-D3(BJ), RuOF2⁻ is a mixture of spins (⟨S²⟩ is 0.98, against 0.75 for a pure doublet), which makes B2GP-PLYP-D3(BJ) less sure.", "ωB97M-V": 2.64, "PBE0-D3(BJ)": 2.57, "r²SCAN-D4": 2.44, "B2GP-PLYP-D3(BJ)": 2.37, "CCSD(T)": 2.52}, {"member": "RuO2F2", "ωB97M-V": 3.56, "PBE0-D3(BJ)": 3.43, "r²SCAN-D4": 3.2, "B2GP-PLYP-D3(BJ)": 3.02, "CCSD(T)": 3.28}, {"member": "RuO3F2", "note": "ωB97M-V is 0.36 eV from CCSD(T) for this value, so the main value is unsure. In ωB97M-V, RuO3F2 is a mixture of spins (⟨S²⟩ is 0.54, against 0.00 for a pure singlet), and no energy is corrected for that. Its own record has more doubts.", "ωB97M-V": 5.11, "PBE0-D3(BJ)": 4.93, "r²SCAN-D4": 4.54, "B2GP-PLYP-D3(BJ)": 4.46, "CCSD(T)": 4.76}], "agreement": {"margin": 0.05, "all methods": {"on_each_member's_sign": {"agree": 4, "disagree": 0}, "on_each_pair's_order": {"agree": 6, "disagree": 0}}, "PBE0-D3(BJ) against ωB97M-V": {"on_each_member's_sign": {"agree": 4, "disagree": 0}, "on_each_pair's_order": {"agree": 6, "disagree": 0}, "mean_difference": -0.145, "mean_absolute_difference_as_percent_of_the_mean_size": 4.4, "mean_absolute_difference_in_changes_between_members_as_percent_of_their_mean_size": 4.3}, "r²SCAN-D4 against ωB97M-V": {"on_each_member's_sign": {"agree": 4, "disagree": 0}, "on_each_pair's_order": {"agree": 6, "disagree": 0}, "mean_difference": -0.318, "mean_absolute_difference_as_percent_of_the_mean_size": 9.5, "mean_absolute_difference_in_changes_between_members_as_percent_of_their_mean_size": 14.2}, "B2GP-PLYP-D3(BJ) against ωB97M-V": {"on_each_member's_sign": {"agree": 4, "disagree": 0}, "on_each_pair's_order": {"agree": 6, "disagree": 0}, "mean_difference": -0.37, "mean_absolute_difference_as_percent_of_the_mean_size": 11.1, "mean_absolute_difference_in_changes_between_members_as_percent_of_their_mean_size": 21.2}, "CCSD(T) against ωB97M-V": {"on_each_member's_sign": {"agree": 4, "disagree": 0}, "on_each_pair's_order": {"agree": 6, "disagree": 0}, "mean_difference": -0.19, "mean_absolute_difference_as_percent_of_the_mean_size": 5.7, "mean_absolute_difference_in_changes_between_members_as_percent_of_their_mean_size": 11.6}}}, {"quantity": "the peak of the total cross section for ionisation by electrons, in Å²", "methods_and_checks": ["The binary-encounter-Bethe (BEB) model, on PySCF's Hartree–Fock orbitals with its threshold moved to DFT's ionisation energy, or on G₀W₀'s levels from ωB97X-D3(BJ). Both have core potentials beyond Ne. On 1 measured peak cross section of a transition metal's compound, BEB on Hartree–Fock's levels is off by 0.30 Å² (2.0%), but that is too few to judge."], "members": [{"member": "RuF2", "BEB on Hartree–Fock's levels": 6.28, "BEB on G₀W₀'s levels": 7.77}, {"member": "RuOF2", "BEB on Hartree–Fock's levels": 7.09, "BEB on G₀W₀'s levels": 8.73}, {"member": "RuO2F2", "BEB on Hartree–Fock's levels": 7.83, "BEB on G₀W₀'s levels": 9.62}, {"member": "RuO3F2", "note": "In ωB97M-V, RuO3F2 is a mixture of spins (⟨S²⟩ is 0.54, against 0.00 for a pure singlet), and no energy is corrected for that.", "BEB on Hartree–Fock's levels": 8.61, "BEB on G₀W₀'s levels": 10.9}], "agreement": {"BEB on G₀W₀'s levels against BEB on Hartree–Fock's levels": {"on_each_member's_sign": {"agree": 4, "disagree": 0}, "on_each_pair's_order": {"agree": 6, "disagree": 0}, "mean_difference": 1.8, "mean_absolute_difference_as_percent_of_the_mean_size": 24.2, "mean_absolute_difference_in_changes_between_members_as_percent_of_their_mean_size": 33.0}}}, {"quantity": "the mean static electronic polarisability, in Å³", "methods_and_checks": ["ωB97M-V without its VV10 term, in PySCF, with all electrons in x2c-TZVPPall and diffuse functions. The polarisability is the electronic part alone, from the dipole in small static fields. The check that follows covers only the members that are marked as within it. On 16 measured polarisabilities (of hydrides, halides, three metallocenes and OsO4), ωB97M-V is off by a mean of 0.31 Å³ (3.6%), which passes the limit of 6% that was set beforehand, as do its trends."], "members": [{"member": "RuF2", "ωB97M-V": 4.79}, {"member": "RuOF2", "ωB97M-V": 5.57}, {"member": "RuO2F2", "ωB97M-V": 6.45}, {"member": "RuO3F2", "note": "In ωB97M-V, RuO3F2 is a mixture of spins (⟨S²⟩ is 0.54, against 0.00 for a pure singlet), and no energy is corrected for that.", "ωB97M-V": 7.91}]}]}